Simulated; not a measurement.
{"series": "Core levels of the products of the adsorption of the compounds MF3 on Si(100)-(2×1), with one OH and one H on each dimer, and every OH on the same side of the row", "what_changes": "the central atom M", "about": "These values are gathered from the members' own records, and the series may have further members that aren't given here. A pair of members is compared in the methods that have both. The methods disagree on it if two put it in opposite orders, each by more than any stated margin, and it's otherwise too close to tell if one is within that margin. Signs are counted likewise. A percentage is null where the mean size is within the margin. Agreement between methods doesn't show that they're right.", "quantities": [{"quantity": "F 1s binding energy from the clean face's vacuum level, in eV", "methods_and_checks": ["Plane-wave PAW DFT in VASP 6.6.1, as the difference of total energies with and without a core hole, corrected on a surface for the hole's periodic images. Each functional takes the same structure, which r²SCAN+rVV10 in our DFT code relaxed, mostly from a learned potential's proposal. Each element's binding energies are tied to one measured line, so the functionals' agreement on their size shows little, and it's their changes between members that test them. The runs have a frozen core, and on our test molecules r²SCAN's 2p shifts of Al, Si, P and S were on average 6 to 7% larger than all-electron PySCF's, by up to 0.6 eV, and some metals' were off by as large a share or more. A small shift whose initial- and final-state parts nearly cancel can be off by a larger one. A member with unlike atoms of an element gives the sort that its note names. Unless the quantity names an element, that atom can be of another element from one member to the next, as the one that binds comes first. Outside metals each face has its own zero, its vacuum level, so a change of binding energy between faces includes that of their potentials, and spectra wouldn't show it as it stands. Members can differ in their site and coverage, and their own records have the known errors."], "members": [{"member": "NF3", "note": "1s of F, bonded to 2 Si of the surface", "r²SCAN": 691.84, "HSE06": 691.74, "PBEsol": 691.65}, {"member": "ClF3", "note": "1s of F, bonded to Si of the surface", "r²SCAN": 689.65, "HSE06": 689.55, "PBEsol": 689.57}], "agreement": {"margin": 0.1, "all methods": {"on_each_member's_sign": {"agree": 2, "disagree": 0}, "on_each_pair's_order": {"agree": 1, "disagree": 0}}, "HSE06 against r²SCAN": {"on_each_member's_sign": {"agree": 2, "disagree": 0}, "on_each_pair's_order": {"agree": 1, "disagree": 0}, "mean_difference": -0.1, "mean_absolute_difference_as_percent_of_the_mean_size": 0.0, "mean_absolute_difference_in_changes_between_members_as_percent_of_their_mean_size": 0.0}, "PBEsol against r²SCAN": {"on_each_member's_sign": {"agree": 2, "disagree": 0}, "on_each_pair's_order": {"agree": 1, "disagree": 0}, "mean_difference": -0.135, "mean_absolute_difference_as_percent_of_the_mean_size": 0.0, "mean_absolute_difference_in_changes_between_members_as_percent_of_their_mean_size": 5.0}}}, {"quantity": "shift of the named atom's line from the free molecule's, in eV", "methods_and_checks": ["Plane-wave PAW DFT in VASP 6.6.1, as the difference of total energies with and without a core hole, corrected on a surface for the hole's periodic images. Each functional takes the same structure, which r²SCAN+rVV10 in our DFT code relaxed, mostly from a learned potential's proposal. Each element's binding energies are tied to one measured line, so the functionals' agreement on their size shows little, and it's their changes between members that test them. The runs have a frozen core, and on our test molecules r²SCAN's 2p shifts of Al, Si, P and S were on average 6 to 7% larger than all-electron PySCF's, by up to 0.6 eV, and some metals' were off by as large a share or more. A small shift whose initial- and final-state parts nearly cancel can be off by a larger one. A member with unlike atoms of an element gives the sort that its note names. Unless the quantity names an element, that atom can be of another element from one member to the next, as the one that binds comes first. Outside metals each face has its own zero, its vacuum level, so a change of binding energy between faces includes that of their potentials, and spectra wouldn't show it as it stands. Members can differ in their site and coverage, and their own records have the known errors."], "members": [{"member": "NF3", "note": "1s of F, bonded to 2 Si of the surface; counted from free NF3's F bonded to N", "r²SCAN": -2.95, "HSE06": -3.11, "PBEsol": -3.12}, {"member": "ClF3", "note": "2p3/2 of Cl, bonded to Si of the surface; counted from free ClF3's Cl bonded to 3 F", "r²SCAN": -8.57, "HSE06": -8.93, "PBEsol": -8.41}], "agreement": {"margin": 0.1, "all methods": {"on_each_member's_sign": {"agree": 2, "disagree": 0}, "on_each_pair's_order": {"agree": 1, "disagree": 0}}, "HSE06 against r²SCAN": {"on_each_member's_sign": {"agree": 2, "disagree": 0}, "on_each_pair's_order": {"agree": 1, "disagree": 0}, "mean_difference": -0.26, "mean_absolute_difference_as_percent_of_the_mean_size": 4.5, "mean_absolute_difference_in_changes_between_members_as_percent_of_their_mean_size": 3.6}, "PBEsol against r²SCAN": {"on_each_member's_sign": {"agree": 2, "disagree": 0}, "on_each_pair's_order": {"agree": 1, "disagree": 0}, "mean_difference": -0.005, "mean_absolute_difference_as_percent_of_the_mean_size": 2.9, "mean_absolute_difference_in_changes_between_members_as_percent_of_their_mean_size": 5.9}}}, {"quantity": "shift from the substrate's own line, of a surface atom that the species has changed, in eV", "methods_and_checks": ["Plane-wave PAW DFT in VASP 6.6.1, as the difference of total energies with and without a core hole, corrected on a surface for the hole's periodic images. Each functional takes the same structure, which r²SCAN+rVV10 in our DFT code relaxed, mostly from a learned potential's proposal. Each element's binding energies are tied to one measured line, so the functionals' agreement on their size shows little, and it's their changes between members that test them. The runs have a frozen core, and on our test molecules r²SCAN's 2p shifts of Al, Si, P and S were on average 6 to 7% larger than all-electron PySCF's, by up to 0.6 eV, and some metals' were off by as large a share or more. A small shift whose initial- and final-state parts nearly cancel can be off by a larger one. A member with unlike atoms of an element gives the sort that its note names. Unless the quantity names an element, that atom can be of another element from one member to the next, as the one that binds comes first. Outside metals each face has its own zero, its vacuum level, so a change of binding energy between faces includes that of their potentials, and spectra wouldn't show it as it stands. Members can differ in their site and coverage, and their own records have the known errors."], "members": [{"member": "NF3", "note": "2p3/2 of surface Si bonded to O and Si, and to 2 F and N of the species", "r²SCAN": 2.74, "HSE06": 2.67, "PBEsol": 2.43}, {"member": "ClF3", "note": "2p3/2 of surface Si bonded to O and Si, and to F and Cl of the species", "r²SCAN": 3.28, "HSE06": 3.23, "PBEsol": 2.97}], "agreement": {"margin": 0.1, "all methods": {"on_each_member's_sign": {"agree": 2, "disagree": 0}, "on_each_pair's_order": {"agree": 1, "disagree": 0}}, "HSE06 against r²SCAN": {"on_each_member's_sign": {"agree": 2, "disagree": 0}, "on_each_pair's_order": {"agree": 1, "disagree": 0}, "mean_difference": -0.06, "mean_absolute_difference_as_percent_of_the_mean_size": 2.0, "mean_absolute_difference_in_changes_between_members_as_percent_of_their_mean_size": 3.7}, "PBEsol against r²SCAN": {"on_each_member's_sign": {"agree": 2, "disagree": 0}, "on_each_pair's_order": {"agree": 1, "disagree": 0}, "mean_difference": -0.31, "mean_absolute_difference_as_percent_of_the_mean_size": 10.3, "mean_absolute_difference_in_changes_between_members_as_percent_of_their_mean_size": 0.0}}}]}